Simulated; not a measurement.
{"formula": "Ba3Ag3In2", "space_group": "Cmcm", "property": "orbital make-up of the electronic states", "method": {"name": "r²SCAN, with Löwdin's projections of the states", "program": "our DFT code", "known_error": "In our tests on 61 crystals, our DFT code and VASP agreed within 0.05 eV on a centre and 1 point on a share nine times in ten, but another choice of orbitals often changes a share by 10 to 60% of itself, and typically moves a centre by 0.1 eV, or by 0.3 for an early metal's d and 0.7 for a metal's p."}, "notes": ["Our DFT code projects the states on free atoms' orbitals, made orthogonal by Löwdin's method, and our own script averages over energy, so counts and shares are approximate.", "A shell's centre is the mean energy of the middle 80% of its filled states, over all its element's atoms, and its marks are the means around their 10% and 90% points. Its count includes its share of the bonds, so a formally empty shell has one too.", "Energies are from the Fermi level, and states are counted down to −12 eV, or −17 for Ba 5p, In 5s and In 5p. A shell may have gaps between its marks, so its centre is a mean and needn't be a level. Weight in a distant band can pull a mark far out, and the centre too.", "Densities of states are of both spins, and are converged to about 5%, except beside narrow peaks and in dips. Those at the Fermi level are averaged over about 0.1 eV, so beside a steep edge they take in its tail.", "The rest of the states lies in shells that aren't named, such as most elements' outer s, or in no orbital, as between the atoms. Most metals' empty p shells aren't projected on, so their neighbours' counts and shares take in part of that weight.", "The empty d shell of Ba is projected on for the shares, and not for the counts.", "The d shell of Ba is wide enough to take in part of the neighbours' states, so its weight at the Fermi level can be too high.", "These states are calculated without spin–orbit coupling, which would split Ba 5p and In 5p."], "structure": {"cell": {"a": 5.055, "b": 12.371, "c": 16.407}, "sites": [["Ba", "4c", 0, 0.1152, 0.25], ["Ba", "8f", 0, 0.4091, 0.1036], ["Ag", "4c", 0, 0.8078, 0.25], ["Ag", "8f", 0, 0.1154, 0.0362], ["In", "8f", 0, 0.2951, 0.5917]], "relaxed_in": "r²SCAN", "starting_structure": "a calculated one from the Alexandria database"}, "values": {"filled_shells": {"Ba 5p": {"electrons_per_atom": 6.0, "centre_eV": -14.17, "lower_mark_eV": -14.6, "upper_mark_eV": -13.9}, "Ag 4d": {"electrons_per_atom": 9.9, "centre_eV": -4.82, "lower_mark_eV": -5.2, "upper_mark_eV": -4.4}, "In 5s": {"electrons_per_atom": 1.6, "centre_eV": -5.26, "lower_mark_eV": -6.6, "upper_mark_eV": -1.7}, "In 5p": {"electrons_per_atom": 2.8, "centre_eV": -1.66, "lower_mark_eV": -5.7, "upper_mark_eV": -0.2}}, "states_at_the_fermi_level_per_eV_per_atom": 0.71, "mean_states_per_eV_per_atom_in_ranges_from_the_fermi_level": {"−1.5 to 0 eV": 0.5, "−0.3 to 0 eV": 0.8, "0 to 0.3 eV": 0.64, "0 to 1.5 eV": 0.75}, "shares_at_the_fermi_level_percent": {"Ba 5d": 44, "In 5p": 35, "Ag 4d": 2, "In 5s": 1, "the rest": 17}, "states_at_the_fermi_level_per_eV_per_atom_of_its_element": {"Ba 5d": 0.83, "Ag 4d": 0.044, "In 5s": 0.042, "In 5p": 1.01}}, "ground_state": {"method": "r²SCAN", "program": "our DFT code", "energy_above_hull_meV_per_atom": 73, "magnetic_order": "none"}, "notes_on_the_results": {"notes": ["Within 1.5 eV of the Fermi level the density of states, per eV and atom and averaged over about 0.1 eV, is highest (0.94) at +0.40 eV. Within 1.5 eV of the Fermi level it is lowest (0.24) at −1.30 eV."]}, "run_times": {"this_property": ["Our DFT code, r²SCAN single point with density of states, 2 runs (16 atoms, 192 k-points, 784-point k-mesh for the density of states): 2.0 to 2.1 min each on 16 vCPUs (Intel Xeon).", "Of these, the runs added for the analysis of the shells (methods run: r²SCAN) used 34 vCPU-minutes.", "Of these, the runs added for the analysis of the Fermi level (methods run: r²SCAN) used 33 vCPU-minutes.", "A calculation may also rest on runs that weren't added for it."]}}